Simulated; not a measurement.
{"material": "amorphous Si₀.₇Sr₀.₃O₁.₇ on InAs", "family": "amorphous insulators on silicon, germanium and other cubic channels", "design": {"channel": "InAs", "host": "Si", "guest": "Sr", "share": 0.3, "nitrogen": 0}, "what": "one cell of amorphous Si₀.₇Sr₀.₃O₁.₇", "formula": "Sr12O68Si28", "method": "Quenched from the melt with the learned potential PET-MAD, which also gave the vibrations, and relaxed with its cell in r²SCAN (our DFT code). The gap with vibrations is from one snapshot, so its difference from the gap at rest is noisy. A gap is at Γ. It passes over one filled level for every 20 anions, and up to as many empty ones that are spread over fewer than ten atoms. The optical permittivity is from r²SCAN in VASP.", "check_against_measurements": {"summary": "This method failed its check, against internal photoemission from one group on 12 channels and photoemission from seven groups on silicon. Between channels, a change in the insulator's conduction edge over the channel's valence edge was 0.68 eV off (root mean square), where 0.5 was allowed and predicting no change gives 0.70. A change of insulator was 0.69 eV off for electrons, against 0.64, and 0.87 for holes, against 0.92. Without silica, both were about twice as far off as predicting no change. Against internal photoemission, the conduction edges of insulators other than silica lay 0.5 eV too low on silicon, on average, and 0.5 eV too high on germanium. Barriers for holes were 0.7 eV too high on average, and Al₂O₃'s and HfO₂'s on silicon 0.9 to 2.3 eV too high. Nine of the alloy channels weren't compared, SiGe among them. The channel's gap, which the barrier for electrons subtracts, is unchecked, as are the density, the permittivity and the bonds.", "properties": {}}, "caveats": ["By our own rule, a cell is partly crystallised if its cations' strongest Bragg peak is over half a perfect crystal's. Glassy ones have 0.15 to 0.4 of it, and some lie between.", "The hybrid's gaps of these glasses can miss those of real films by about 2 eV either way. Silica's is 9.9 eV against a measured 8.9 (Afanas'ev and Stesmans, 2000)."], "quench_ps": 13.8, "partly_crystallised": false, "density_g_cm3": 2.899, "optical_permittivity_zz": 2.37, "gap_ev": {"r2scan": 4.455, "hse06": 5.454, "dielectric_dependent_pbe0": 7.848, "dielectric_dependent_pbe0_with_vibrations": 7.564}, "cations": {"Si": {"anions_around": 4.0, "median_bond_angstrom": 1.628}, "Sr": {"anions_around": 6.167, "median_bond_angstrom": 2.559}}, "largest_force_left_ev_angstrom": 0.03, "structure_from_learned_potential": {"lattice_angstrom": [[11.96, 0.0, 0.0], [0.0, 11.96, 0.0], [0.0, 0.0, 11.96]], "sites_fractional": [["O", 0.3893, 0.854, 0.1746], ["O", 0.4627, 0.6554, 0.0505], ["O", 0.6379, 0.7955, 0.0918], ["O", 0.2172, 0.1164, 0.9252], ["O", 0.1735, 0.7787, 0.4409], ["O", 0.1725, 0.8264, 0.2187], ["Sr", 0.463, 0.3627, 0.2524], ["Sr", 0.1157, 0.667, 0.6548], ["Si", 0.4734, 0.7206, 0.6136], ["O", 0.0785, 0.117, 0.52], ["Si", 0.7278, 0.1436, 0.0699], ["O", 0.1284, 0.9397, 0.848], ["O", 0.0505, 0.1409, 0.7949], ["Sr", 0.7784, 0.2032, 0.6944], ["Sr", 0.2942, 0.5518, 0.922], ["O", 0.5747, 0.4309, 0.4874], ["Si", 0.2667, 0.8759, 0.1306], ["Sr", 0.4856, 0.7119, 0.2629], ["O", 0.0218, 0.7923, 0.967], ["O", 0.2062, 0.5037, 0.7175], ["Si", 0.0871, 0.0649, 0.8994], ["Si", 0.1204, 0.8544, 0.3392], ["Si", 0.5924, 0.6718, 0.0357], ["O", 0.9539, 0.3395, 0.0001], ["O", 0.2362, 0.297, 0.6557], ["O", 0.273, 0.3533, 0.3021], ["Si", 0.2798, 0.8283, 0.5175], ["O", 0.3377, 0.7224, 0.5894], ["O", 0.161, 0.3974, 0.9521], ["O", 0.8438, 0.3486, 0.8148], ["Si", 0.5707, 0.3039, 0.5425], ["O", 0.4122, 0.1358, 0.019], ["O", 0.456, 0.154, 0.3107], ["O", 0.9202, 0.6034, 0.6164], ["Sr", 0.9768, 0.0606, 0.1978], ["O", 0.5364, 0.2638, 0.8774], ["Si", 0.887, 0.7788, 0.2638], ["O", 0.0169, 0.0546, 0.0099], ["O", 0.8975, 0.7325, 0.7937], ["Si", 0.1576, 0.1091, 0.4108], ["O", 0.5283, 0.633, 0.5239], ["O", 0.4486, 0.2563, 0.5085], ["O", 0.8531, 0.505, 0.1718], ["Sr", 0.7486, 0.5962, 0.4795], ["Si", 0.2779, 0.1236, 0.0445], ["Si", 0.4639, 0.5158, 0.4808], ["Si", 0.1439, 0.8184, 0.9096], ["O", 0.4342, 0.5406, 0.355], ["O", 0.5841, 0.8996, 0.3691], ["O", 0.8994, 0.0919, 0.3901], ["Sr", 0.2196, 0.0973, 0.6831], ["O", 0.8726, 0.0487, 0.6014], ["Si", 0.6142, 0.6082, 0.7956], ["Si", 0.7256, 0.465, 0.1374], ["O", 0.2355, 0.8224, 0.0111], ["O", 0.8334, 0.8743, 0.1772], ["O", 0.9085, 0.2595, 0.5418], ["O", 0.1457, 0.9852, 0.3572], ["O", 0.4464, 0.3592, 0.0543], ["O", 0.5791, 0.4821, 0.8271], ["O", 0.673, 0.2308, 0.5055], ["O", 0.8089, 0.8515, 0.9567], ["Si", 0.4162, 0.1458, 0.4364], ["Si", 0.067, 0.4011, 0.0455], ["O", 0.6963, 0.0061, 0.0634], ["O", 0.2577, 0.012, 0.1201], ["O", 0.0827, 0.3524, 0.172], ["O", 0.5081, 0.6737, 0.7356], ["O", 0.9834, 0.848, 0.3356], ["Sr", 0.7975, 0.2683, 0.3511], ["O", 0.4745, 0.0417, 0.5053], ["Si", 0.5186, 0.3665, 0.7914], ["Sr", 0.7835, 0.9213, 0.4721], ["O", 0.8664, 0.6452, 0.9995], ["O", 0.2372, 0.9182, 0.6007], ["Sr", 0.5099, 0.0134, 0.1838], ["O", 0.8007, 0.1615, 0.1784], ["O", 0.7241, 0.6045, 0.7181], ["O", 0.5241, 0.8432, 0.583], ["O", 0.7409, 0.3977, 0.019], ["Si", 0.4956, 0.9138, 0.4671], ["O", 0.5775, 0.3189, 0.6785], ["O", 0.7942, 0.7339, 0.3459], ["Si", 0.8998, 0.7555, 0.9266], ["O", 0.7814, 0.7693, 0.5965], ["Si", 0.2955, 0.4143, 0.671], ["O", 0.2825, 0.1278, 0.4561], ["O", 0.9604, 0.6907, 0.1948], ["O", 0.3894, 0.4024, 0.7756], ["O", 0.0459, 0.536, 0.0656], ["O", 0.7839, 0.1931, 0.9562], ["Si", 0.1868, 0.2873, 0.2317], ["Si", 0.835, 0.6831, 0.683], ["Si", 0.9324, 0.593, 0.1066], ["Si", 0.8304, 0.3247, 0.9444], ["O", 0.6412, 0.6745, 0.9091], ["Si", 0.4957, 0.2475, 0.0076], ["O", 0.6768, 0.3992, 0.2417], ["O", 0.2409, 0.2222, 0.1249], ["O", 0.12, 0.1896, 0.3082], ["O", 0.6551, 0.5806, 0.116], ["O", 0.6008, 0.1945, 0.0814], ["Sr", 0.0569, 0.3418, 0.771], ["Si", 0.9377, 0.1302, 0.5159], ["O", 0.3709, 0.4729, 0.5687], ["Si", 0.7449, 0.8791, 0.071], ["O", 0.3765, 0.858, 0.4243], ["O", 0.181, 0.7169, 0.8324]]}, "structure_after_r2scan": {"lattice_angstrom": [[11.765, -0.387, -0.229], [-0.387, 11.82, 0.522], [-0.229, 0.522, 12.089]], "sites_fractional": [["O", 0.392, 0.869, 0.1911], ["O", 0.4569, 0.6403, 0.0651], ["O", 0.6461, 0.7679, 0.0854], ["O", 0.1894, 0.1473, 0.9452], ["O", 0.1765, 0.7914, 0.4694], ["O", 0.1747, 0.823, 0.2435], ["Sr", 0.4508, 0.3834, 0.2226], ["Sr", 0.1403, 0.6792, 0.6761], ["Si", 0.4794, 0.7399, 0.6074], ["O", 0.0791, 0.1129, 0.5181], ["Si", 0.7308, 0.1285, 0.0584], ["O", 0.1301, 0.9576, 0.8663], ["O", 0.0248, 0.1463, 0.7993], ["Sr", 0.8224, 0.1561, 0.7233], ["Sr", 0.3057, 0.5663, 0.9312], ["O", 0.5601, 0.4804, 0.5459], ["Si", 0.2636, 0.8823, 0.1503], ["Sr", 0.5117, 0.725, 0.2637], ["O", 0.024, 0.7877, 0.978], ["O", 0.2506, 0.5172, 0.7348], ["Si", 0.0693, 0.0717, 0.9094], ["Si", 0.1203, 0.8535, 0.3557], ["Si", 0.5871, 0.6469, 0.0368], ["O", 0.9432, 0.3636, 0.9724], ["O", 0.182, 0.3315, 0.6393], ["O", 0.2535, 0.3989, 0.265], ["Si", 0.2823, 0.8626, 0.5383], ["O", 0.345, 0.7611, 0.6187], ["O", 0.157, 0.4215, 0.9557], ["O", 0.826, 0.3445, 0.7918], ["Si", 0.5879, 0.3463, 0.5361], ["O", 0.3995, 0.1329, 0.0242], ["O", 0.4417, 0.1717, 0.3031], ["O", 0.961, 0.5642, 0.6958], ["Sr", 0.9816, 0.0637, 0.1998], ["O", 0.5224, 0.238, 0.86], ["Si", 0.8802, 0.7613, 0.2687], ["O", 0.9903, 0.0422, 0.0108], ["O", 0.898, 0.7336, 0.8025], ["Si", 0.1656, 0.1107, 0.4186], ["O", 0.4875, 0.6751, 0.4953], ["O", 0.4734, 0.2893, 0.4779], ["O", 0.8431, 0.4662, 0.1683], ["Sr", 0.7639, 0.5561, 0.4843], ["Si", 0.2671, 0.1344, 0.0573], ["Si", 0.4515, 0.5389, 0.4771], ["Si", 0.1476, 0.8288, 0.926], ["O", 0.4642, 0.5371, 0.3479], ["O", 0.5893, 0.9249, 0.371], ["O", 0.8946, 0.0714, 0.3887], ["Sr", 0.2014, 0.1247, 0.6901], ["O", 0.8818, 0.0115, 0.6032], ["Si", 0.6142, 0.5872, 0.7912], ["Si", 0.7131, 0.429, 0.119], ["O", 0.2354, 0.83, 0.0335], ["O", 0.8408, 0.8583, 0.1705], ["O", 0.8947, 0.2289, 0.5357], ["O", 0.1446, 0.9888, 0.3646], ["O", 0.4634, 0.3558, 0.0264], ["O", 0.5562, 0.4604, 0.8019], ["O", 0.7004, 0.3535, 0.4694], ["O", 0.8094, 0.846, 0.9501], ["Si", 0.4273, 0.1688, 0.4322], ["Si", 0.0571, 0.4076, 0.0398], ["O", 0.6977, 0.9895, 0.0538], ["O", 0.2347, 0.0169, 0.1334], ["O", 0.0629, 0.3163, 0.1491], ["O", 0.5302, 0.6684, 0.7135], ["O", 0.9816, 0.8281, 0.3436], ["Sr", 0.8045, 0.261, 0.3365], ["O", 0.5066, 0.0742, 0.5018], ["Si", 0.5174, 0.337, 0.76], ["Sr", 0.7889, 0.8857, 0.4786], ["O", 0.8591, 0.6373, 0.0114], ["O", 0.2337, 0.947, 0.6124], ["Sr", 0.5145, 0.0363, 0.199], ["O", 0.8005, 0.1472, 0.1699], ["O", 0.7373, 0.5833, 0.741], ["O", 0.5505, 0.863, 0.5822], ["O", 0.7286, 0.3897, 0.9935], ["Si", 0.5096, 0.9436, 0.4703], ["O", 0.5976, 0.2943, 0.6659], ["O", 0.7758, 0.7195, 0.3447], ["Si", 0.8992, 0.7509, 0.9324], ["O", 0.8338, 0.7141, 0.5875], ["Si", 0.2857, 0.4229, 0.6552], ["O", 0.2933, 0.1426, 0.4672], ["O", 0.9418, 0.6613, 0.2169], ["O", 0.3892, 0.3442, 0.7101], ["O", 0.0419, 0.5318, 0.0868], ["O", 0.788, 0.1871, 0.9459], ["Si", 0.1821, 0.2964, 0.2216], ["Si", 0.861, 0.648, 0.7062], ["Si", 0.9231, 0.5753, 0.12], ["Si", 0.8176, 0.3269, 0.9218], ["O", 0.6185, 0.6434, 0.9081], ["Si", 0.4968, 0.2385, 0.9917], ["O", 0.658, 0.3424, 0.2108], ["O", 0.2577, 0.2331, 0.1376], ["O", 0.1299, 0.197, 0.3142], ["O", 0.6476, 0.5467, 0.1122], ["O", 0.6034, 0.1754, 0.0583], ["Sr", 0.0435, 0.3793, 0.7732], ["Si", 0.9346, 0.1068, 0.5124], ["O", 0.3372, 0.4941, 0.5406], ["Si", 0.7497, 0.8657, 0.0634], ["O", 0.376, 0.903, 0.4442], ["O", 0.1908, 0.7374, 0.8511]]}, "run_times": ["r²SCAN and HSE06 on the channel's crystal in our DFT code (8 atoms): 52 s on 16 vCPUs (AMD EPYC).", "melt, quench and vibrations of the glass with PET-MAD, 6 runs (108 atoms): 1,005 to 2,732 s each on 4 vCPUs (AMD EPYC, Intel Xeon).", "r²SCAN relaxation of the glass in our DFT code, 6 runs (108 atoms): 101 to 425 s each on 16 vCPUs (AMD EPYC, Intel Xeon).", "levels of the glass in our DFT code, once with HSE06 and twice with dielectric-dependent PBE0, 6 runs (108 atoms): 180 to 678 s each on 16 vCPUs (AMD EPYC, Intel Xeon).", "melt and quench of the insulator on the channel with PET-MAD, 10 runs (262 atoms): 1,154 to 1,690 s each on 16 vCPUs (AMD EPYC).", "r²SCAN relaxation of the stack in our DFT code, 10 runs (262 atoms): 477 to 724 s each on 16 vCPUs (Intel Xeon)."]}